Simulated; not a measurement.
{"formula": "BaBi2O4", "space_group": "R-3m", "property": "infrared spectrum", "method": {"name": "r²SCAN+rVV10, from the harmonic vibrations at Γ and the Born charges, with the response to a field in r²SCAN", "program": "dft", "known_error": "In our tests of r²SCAN on 200 measured infrared and Raman lines of 41 crystals, half of the frequencies were within 1.6% and nine in ten within 7%, soft ones worst, but no intensity was compared with a measurement."}, "notes": ["By symmetry, the optical modes are 3A1g + 3Eg, seen in Raman spectra alone; and 3A2u + 3Eu, seen in infrared spectra alone.", "Only a few kinds of bond are examined in naming a mode's motion, so it may also stretch others.", "The lines are at their harmonic, transverse frequencies. Stability away from Γ wasn't calculated. Intensities are areas, averaged over directions and for a mole of the formula as it's written. A relative one has the largest as 100, and is null where symmetry forbids the line. Brackets give the direction of the field that is absorbed. Only the main shares of the kinetic energy are given.", "The values leave out spin–orbit coupling.", "The remaining notes are on the crystal's structure and ground state.", "Without spin–orbit coupling, a wide gap in r²SCAN+rVV10 of an oxide of Bi is typically within about 10% of the measured edge of absorption."], "values": {"infrared_active_lines": 6, "strongest_line_cm-1": 308, "its_intensity_km_per_mol": 2062, "total_intensity_km_per_mol": 4793, "highest_polar_longitudinal_frequency_cm-1": 691, "lines": [{"frequency_cm-1": 40, "symmetry": "Eg", "relative_intensity": null, "raman_active": true, "kinetic_energy": "Bi 92%"}, {"frequency_cm-1": 75, "symmetry": "A1g", "relative_intensity": null, "raman_active": true, "kinetic_energy": "Bi 83%, O 17%"}, {"frequency_cm-1": 76, "symmetry": "Eu (⊥ c)", "relative_intensity": 0, "raman_active": false, "kinetic_energy": "Ba 70%, Bi 25%"}, {"frequency_cm-1": 116, "symmetry": "A2u (∥ c)", "relative_intensity": 7, "raman_active": false, "kinetic_energy": "Ba 68%, O 21%"}, {"frequency_cm-1": 226, "symmetry": "A1g", "relative_intensity": null, "raman_active": true, "kinetic_energy": "O 89%"}, {"frequency_cm-1": 240, "symmetry": "A2u (∥ c)", "relative_intensity": 6, "raman_active": false, "kinetic_energy": "O 74%, Bi 16%"}, {"frequency_cm-1": 251, "symmetry": "Eu (⊥ c)", "relative_intensity": 60, "raman_active": false, "kinetic_energy": "O 90%"}, {"frequency_cm-1": 271, "symmetry": "Eg", "relative_intensity": null, "raman_active": true, "kinetic_energy": "O 97%"}, {"frequency_cm-1": 305, "symmetry": "Eg", "relative_intensity": null, "raman_active": true, "kinetic_energy": "O 95%", "motion": "stretches Bi–O"}, {"frequency_cm-1": 308, "symmetry": "Eu (⊥ c)", "relative_intensity": 100, "raman_active": false, "kinetic_energy": "O 94%", "motion": "stretches Bi–O"}, {"frequency_cm-1": 603, "symmetry": "A2u (∥ c)", "relative_intensity": 59, "raman_active": false, "kinetic_energy": "O 94%", "motion": "stretches Bi–O"}, {"frequency_cm-1": 689, "symmetry": "A1g", "relative_intensity": null, "raman_active": true, "kinetic_energy": "O 94%", "motion": "stretches Bi–O"}]}, "structure": {"cell": {"a": 4.024, "c": 30.299}, "sites": [["Ba", "3a", 0, 0, 0], ["Bi", "6c", 0, 0, 0.2242], ["O", "6c", 0, 0, 0.1093], ["O", "6c", 0, 0, 0.2907]], "relaxed_in": "r²SCAN+rVV10", "starting_structure": "a calculated one from the Alexandria database"}, "ground_state": {"method": "r²SCAN+rVV10", "program": "dft", "energy_above_hull_meV_per_atom": 96, "magnetic_order": "none"}, "notes_on_the_results": {"notes": ["The Born charges, as means over directions and each element's atoms, are 2.76 for Ba, 3.21 for Bi and −2.29 for O. A line's dipole needn't follow from the mean Born charges, since their principal values run from −3.11 to −1.24 for O.", "The remaining notes are on the crystal's structure and ground state.", "The crystal lies 96 meV per atom above another structure of this formula, one built by analogy with a form of SrBi₂O₄, in space group C2/m."]}, "run_times": {"this_property": ["r²SCAN+rVV10 finite-difference Γ-point phonons with their ground state (7 atoms, 121 k-points): 22 s on 16 vCPUs (AMD EPYC).", "r²SCAN DFPT permittivity and Born charges with their ground state (7 atoms, 121 k-points, further k-points of its own for the field's response): 19 s on 4 vCPUs (AMD EPYC).", "Together these used 7.1 vCPU-minutes."]}}